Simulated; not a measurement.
{"formula": "NaBH4", "space_group": "P4_2/nmc", "property": "relaxed structure and formation energy", "method": {"name": "r²SCAN", "program": "dft", "known_error": "On compounds other than oxides and halides in our tests, it missed measured formation enthalpies by 0.06 eV per atom and volumes by 1.6% on average. Its competing phases and elements may have used any of our builds. Put on one zero, their energies agreed within 0.13 meV per atom in nine of ten, but about one magnetic run in fifty ended in another state."}, "notes": ["A learned potential took the relaxation's first steps, and DFT finished it. No distortion of lower symmetry was looked for, except any that an order of spins or orbitals brings, so the crystal may be unstable against one.", "The hull is built from a list of measured and predicted phases of these elements, in the same method. Most of those were relaxed by a learned potential and then loosely by DFT, which in a few left the potential's cell as it was.", "The formation energy leaves out zero-point energy, which matters with so much hydrogen.", "The formation energy is relative to bcc Na, α-rhombohedral B and H₂ molecules.", "The gap in r²SCAN is typically 20 to 30% too narrow, by our tests."], "structure": {"origin_choice": 2, "cell": {"a": 4.294, "c": 5.802}, "sites": [["Na", "2a", 0.75, 0.25, 0.75], ["B", "2b", 0.75, 0.25, 0.25], ["H", "8g", 0.25, 0.5175, 0.6295]], "relaxed_in": "r²SCAN", "before_relaxation": {"source": "a calculated one from the Materials Project", "space_group": "P4_2/nmc", "origin_choice": 2, "cell": {"a": 4.276, "c": 5.799}, "sites": [["Na", "2a", 0.75, 0.25, 0.75], ["B", "2b", 0.75, 0.25, 0.25], ["H", "8g", 0.25, 0.5168, 0.6293]]}}, "values": {"formation_energy_eV_per_atom": -0.383, "energy_above_hull_meV_per_atom": 0, "cohesive_energy_eV_per_atom": 3.15, "band_gap_eV": 6.84, "gap_is_direct": false, "least_direct_gap_eV": 6.89, "density_g_per_cm3": 1.17, "volume_Å3_per_atom": 8.92, "magnetic_order": "none", "dimensions_of_bonding": 3, "is_polar": false, "nearest_neighbours_Å": {"B–H": 1.22, "Na–H": 2.42}, "neighbours": {"Na": "12 H (4 at 2.42 and 8 at 2.53 Å)", "B": "4 H at 1.22 Å", "H": "1 B at 1.22 Å and 3 Na (1 at 2.42 and 2 at 2.53 Å)"}, "lowest_mixture_of_other_formulas": [{"formula": "NaBH3", "space_group": "P-1", "share_of_atoms": 0.833, "formation_energy_eV_per_atom": -0.36, "structure_is_from": "Alexandria"}, {"formula": "H2", "share_of_atoms": 0.167}], "energy_above_that_mixture_meV_per_atom": -84}, "measured": ["Measured on NaBH4 (cubic, Fm-3m): density 1.074 g/cm³ (293 K).", "Measured on NaBH4 (Fm-3m): density 1074 kg/m³ (298 K).", "Measured on NaBH4 (phase not stated): density 1.07 g/cm³ (298 K, cubic crystals).", "Measured on NaBH4 (Fm-3m): formation enthalpy -188.6 kJ/mol (298 K).", "Measured on NaBH4 (Fm-3m): formation enthalpy -183.4 kJ/mol (powder, 298.15 K, calorimetry of hydrolysis in aqueous HCl)."], "notes_on_the_results": {"notes": ["Through its 12 H, Na shares edges with 12 Na and 6 B. Through its 4 H, B shares edges with 6 Na.", "Another structure of this formula, one from the Materials Project in space group Pnma, lies 2 meV per atom above the crystal, which counts as a tie, and has nearly the same volume.", "The relaxed crystal is itself among the listed phases, one from the Materials Project, and the Materials Project or the COD lists a sample in its space group.", "No moments survive from a start with parallel spins.", "The band gap is indirect, from Γ to a point near k = (0, 0, 0.21). At their nearest, the two edges' k-points lie 0.22 Å⁻¹ apart. The least direct gap lies at a point near k = (0, 0, 0.17). Here k is in the reciprocal axes of the conventional cell."]}, "run_times": {"relaxation_and_ground_state": ["r²SCAN single point (12 atoms, 96 k-points, spin-polarised): 4 s on 4 vCPUs (Intel Xeon).", "r²SCAN relaxation (12 atoms, 96 k-points, 8 steps): 6 s on 4 vCPUs (Intel Xeon).", "r²SCAN relaxation (12 atoms, 360 k-points, 2 steps): 3 s on 16 vCPUs (AMD EPYC).", "r²SCAN single point with band energies, 2 runs (12 atoms, 96 k-points): 4 s (bands at 17 k-points) and 6 s (bands at 78 k-points) on 4 vCPUs (Intel Xeon).", "Together these used 2.1 vCPU-minutes."]}}